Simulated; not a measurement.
{"formula": "K2SrUCl8", "space_group": "P2/m", "property": "band gap", "method": {"name": "HSE06, without phonons or spin–orbit coupling", "program": "dft", "known_error": "We have no test on such magnets, and in our tests on four magnetic dioxides of actinides HSE06 missed the measured gap by 0.3 eV on average."}, "notes": ["The least direct gap is taken within one spin.", "Spin–orbit coupling, which is left out, splits a partly filled f shell, and may change this gap markedly.", "Coordinates of k are in the reciprocal axes of the conventional cell.", "The remaining notes are on the crystal's structure and ground state.", "The ground state's moments on uranium are the spins alone, without the orbital moments that spin–orbit coupling brings. The real moments on uranium, and their order, may be quite different, or they may vanish.", "r²SCAN+U can choose the wrong magnetic order, or give one to a crystal that really has none."], "caution": "The crystal's structure or ground state is in some doubt; see the notes after the results.", "structure": {"cell": {"a": 7.064, "b": 8.853, "c": 6.611, "beta": 92.88}, "sites": [["K", "2i", 0, 0.2464, 0], ["Sr", "1g", 0.5, 0, 0.5], ["U", "1h", 0.5, 0.5, 0.5], ["Cl", "2m", 0.2554, 0, 0.1584], ["Cl", "2n", 0.2808, 0.5, 0.1702], ["Cl", "4o", 0.2882, 0.2779, 0.6393]], "relaxed_in": "r²SCAN+U (U = 1 eV on uranium)", "starting_structure": "a calculated one from the Alexandria database"}, "values": {"band_gap_eV": 3.17, "gap_type": "indirect, but nearly direct", "valence_top_at": "zone-boundary point k = (0.5, 0, −0.5)", "conduction_bottom_at": "zone-boundary point k = (0, 0.5, 0.5)", "least_direct_gap_eV": 3.19, "least_direct_gap_at": "zone-boundary point k = (0, 0, 0.5)", "band_gap_with_spin_orbit_eV": null, "sizes_of_the_largest_moments_within_atomic_spheres_μB": {"U": 1.85}}, "ground_state": {"method": "r²SCAN+U", "program": "dft", "energy_above_hull_meV_per_atom": 70, "band_gap_eV": 1.89, "band_gap_with_spin_orbit_eV": 1.78, "magnetic_order": "ferromagnetic", "kind_of_order_is_decided_in_this_method": false}, "notes_on_the_results": {"notes": ["Both edges belong to the majority spin.", "HSE06 with spin–orbit coupling isn't set up here for magnets. The change that the coupling makes in r²SCAN+U would leave a gap of 3.07 eV, but what it does to this partly filled shell there needn't hold in HSE06.", "The remaining notes are on the crystal's structure and ground state.", "The magnetic order is undecided, since the lowest states are too close to rank with confidence."]}, "run_times": {"this_property": ["HSE06 single point with band energies, 2 runs (12 atoms, 24 k-points, bands at 7 k-points, spin-polarised): 16 to 20 min each on 16 vCPUs (Intel Xeon).", "PBEsol+U single point, 2 runs (12 atoms, 8 k-points, spin-polarised): 20 s to 2.7 min each on 4 vCPUs (Intel Xeon).", "PBEsol+U search for the lowest filling of the orbitals (12 atoms, 8 k-points, spin-polarised, light settings): 3.9 min on 4 vCPUs (Intel Xeon).", "Together these used 10 vCPU-hours."]}}